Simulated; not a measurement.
{"formula": "BiInO3", "space_group": "Pna2_1", "property": "core-level shift in X-ray photoemission", "of": {"line": "Bi 4f", "reference": "bismuth, in space group 166"}, "method": {"name": "r²SCAN without spin–orbit coupling, with a core electron taken out of one atom in a supercell of 80 atoms, and the valence electrons relaxed (ΔSCF). Our own script subtracts the reference crystal's result", "program": "VASP 6.6.1, with our DFT code and pydefect 0.10.1 for a charged supercell's images", "known_error": "In our tests on 16 lines of oxides with a gap, 11 shifts were 0.4 to 1.5 eV above the measured ones, by 1.1 on average, and the others, which were Ti's and those of the narrow-gap Bi₂O₂Se, were up to 0.8 below them."}, "notes": ["The hole leaves the supercell charged. The screening part includes a correction of +0.37 eV for its periodic images, with the electrons' permittivity of 5.2 to 5.6 that our DFT code gives in r²SCAN.", "Counted from the valence band's top, as the known error's measurements of such crystals are too, a shift tells as much of that top as of the atom's charge. Counted from the Fermi level, as most spectra are, the line would lie higher by up to that top's real distance from the conduction band. The top is r²SCAN's, whose error differs between kinds of state, so a small shift between two crystals with unlike tops may be the functional's.", "A positive shift is a higher binding energy than the reference's. The initial-state part is from the level's depth in the ground state, and the screening part is positive where the hole is screened less well than in the reference. Satellites, vibrations and surfaces are left out.", "The level's depth is from the crystal's own cell, and the screening part from two runs of the supercell with the same settings, with the hole and without. There the hole's atom is a species of its own, and the others may have softer PAW files.", "The reference was calculated at its measured structure.", "The remaining notes are on the crystal's structure and ground state.", "With spin–orbit coupling a gap in r²SCAN is usually too narrow, so it needn't be nearer the real one than the gap without."], "caution": "Some of these results are doubtful; see the notes after them.", "values": {"binding_energy_from_the_valence_band_top_eV": 157.15, "binding_energy_shift_eV": 0.15, "initial_state_part_eV": -1.08, "screening_part_eV": 1.23, "counted_from": "the valence band's top", "reference_counted_from": "the Fermi level"}, "structure": {"cell": {"a": 5.964, "b": 5.624, "c": 8.437}, "sites": [["Bi", "4a", 0.062, 0.0049, 0], ["In", "4a", 0.0023, 0.5024, 0.2208], ["O", "4a", 0.0457, 0.6109, 0.4619], ["O", "4a", 0.1671, 0.163, 0.2253], ["O", "4a", 0.2046, 0.1971, 0.6427]], "relaxed_in": "r²SCAN", "starting_structure": "a calculated one from the Materials Project"}, "ground_state": {"method": "r²SCAN", "program": "our DFT code", "energy_above_hull_meV_per_atom": 29, "magnetic_order": "none"}, "notes_on_the_results": {"notes": ["In the supercell of the reference, bismuth, the hole raises the Fermi level by 0.3 eV, so these energies may all be too low by up to that much.", "The remaining notes are on the crystal's structure and ground state.", "Without spin–orbit coupling, a wide gap in r²SCAN of an oxide of Bi is typically within about 10% of the measured edge of absorption."]}, "run_times": {"this_property": ["Our DFT code, r²SCAN DFPT permittivity and Born charges with their ground state (20 atoms, 36 k-points, 144-point k-mesh for the field's response in a reduced basis): 2.3 min on 16 vCPUs (AMD EPYC).", "pydefect, image-charge correction: 2 s on 4 vCPUs (AMD EPYC).", "Its runs, timed or not, include those on its reference."]}}